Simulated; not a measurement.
{"formula": "Au6GaSn", "space_group": "R-3", "property": "orbital make-up of the electronic states", "method": {"name": "r²SCAN, with Löwdin's projections of the states", "program": "our DFT code", "known_error": "In our tests on 61 crystals, our DFT code and VASP agreed within 0.05 eV on a centre and 1 point on a share nine times in ten, but another choice of orbitals often changes a share by 10 to 60% of itself, and typically moves a centre by 0.1 eV, or by 0.3 for an early metal's d and 0.7 for a metal's p."}, "notes": ["Our DFT code projects the states on free atoms' orbitals, made orthogonal by Löwdin's method, and our own script averages over energy, so counts and shares are approximate.", "A shell's centre is the mean energy of the middle 80% of its filled states, over all its element's atoms, and its marks are the means around their 10% and 90% points. Its count includes its share of the bonds, so a formally empty shell has one too.", "Energies are from the Fermi level, and states are counted down to −12 eV, or −17 for Ga 4s, Ga 4p, Sn 5s and Sn 5p. A shell may have gaps between its marks, so its centre is a mean and needn't be a level. Weight in a distant band can pull a mark far out, and the centre too.", "Densities of states are of both spins, and are converged to about 5%, except beside narrow peaks and in dips. Those at the Fermi level are averaged over about 0.1 eV, so beside a steep edge they take in its tail.", "The rest of the states lies in shells that aren't named, such as most elements' outer s, or in no orbital, as between the atoms. Most metals' empty p shells aren't projected on, so their neighbours' counts and shares take in part of that weight.", "These states are calculated without spin–orbit coupling, which would split Au 5d and Sn 5p."], "values": {"filled_shells": {"Au 5d": {"electrons_per_atom": 9.7, "centre_eV": -4.83, "lower_mark_eV": -6.6, "upper_mark_eV": -3.1}, "Ga 4s": {"electrons_per_atom": 1.4, "centre_eV": -7.05, "lower_mark_eV": -9.5, "upper_mark_eV": -1.3}, "Ga 4p": {"electrons_per_atom": 2.4, "centre_eV": -4.42, "lower_mark_eV": -7.5, "upper_mark_eV": -0.8}, "Sn 5s": {"electrons_per_atom": 1.7, "centre_eV": -7.61, "lower_mark_eV": -10.2, "upper_mark_eV": -1.5}, "Sn 5p": {"electrons_per_atom": 2.8, "centre_eV": -4.36, "lower_mark_eV": -7.4, "upper_mark_eV": -0.8}}, "states_at_the_fermi_level_per_eV_per_atom": 0.22, "mean_states_per_eV_per_atom_in_ranges_from_the_fermi_level": {"−1.5 to 0 eV": 0.28, "−0.3 to 0 eV": 0.15, "0 to 0.3 eV": 0.32, "0 to 1.5 eV": 0.3}, "shares_at_the_fermi_level_percent": {"Au 5d": 21, "Sn 5p": 17, "Ga 4p": 15, "Ga 4s": 6, "Sn 5s": 5, "the rest": 37}, "states_at_the_fermi_level_per_eV_per_atom_of_its_element": {"Au 5d": 0.06, "Ga 4s": 0.096, "Ga 4p": 0.27, "Sn 5s": 0.087, "Sn 5p": 0.29}}, "structure": {"cell": {"a": 7.54, "c": 9.104}, "sites": [["Au", "18f", 0.0342, 0.2456, 0.2123], ["Ga", "3a", 0, 0, 0], ["Sn", "3b", 0, 0, 0.5]], "relaxed_in": "r²SCAN", "starting_structure": "a calculated one from the Alexandria database"}, "ground_state": {"method": "r²SCAN", "program": "our DFT code", "energy_above_hull_meV_per_atom": 70, "magnetic_order": "none"}, "notes_on_the_results": {"notes": ["Within 1.5 eV of the Fermi level the density of states, per eV and atom and averaged over about 0.1 eV, is highest (0.39) at the lower end of that range. Within 1.5 eV of the Fermi level it is lowest (0.15) at −0.20 eV.", "The remaining notes are on the crystal's structure and ground state.", "The crystal's relaxation began in space group P-1 with 8 atoms in the primitive cell, and ended within 0.03 Å of the higher symmetry of space group R-3."]}, "run_times": {"this_property": ["Our DFT code, r²SCAN single point with density of states (8 atoms, 7×7×7 k-mesh, 13×13×13 k-mesh for the density of states): 54 s on 16 vCPUs (AMD EPYC)."]}}